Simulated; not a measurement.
{"series": "Capture at the levels of Ni_Al in α-Al₂O₃", "what_changes": "the charge", "about": "These values are gathered from the members' own records, and the series may have further members that aren't given here. A pair of members is compared in the methods that have both. The methods disagree on it if two put it in opposite orders, each by more than any stated margin, and it's otherwise too close to tell if one is within that margin. Signs are counted likewise. A percentage is null where the mean size is within the margin. Agreement between methods doesn't show that they're right.", "quantities": [{"quantity": "the level above the valence band, in eV", "methods_and_checks": ["DFT, in supercells of 120 to 224 sites, with the screened hybrid HSE06, r²SCAN with 1/ε∞ of exact exchange (DD-r²SCAN), the middle-range hybrid HISS and plain r²SCAN. Each has its own band edges and its own curves, along the line between the two charges' minima. A small v is a vacancy. HSE06's levels passed their lab check, missing 55 measured ones, mostly in Si, Ge and GaN, by 0.13 eV on average (10% of the gap), while HISS's and r²SCAN's failed it. HSE06's differences within a host missed by 0.14 eV, nearly their own mean size, its only three in oxides were about 0.4 eV too shallow, and no gate oxide or silicon nitride was checked."], "members": [{"member": "(+1/0)", "note": "Its own record has further notes.", "HSE06": 1.48, "DD-r²SCAN": 1.9, "HISS": 1.69, "r²SCAN": 1.27}, {"member": "(0/-1)", "note": "Its own record has further notes.", "HSE06": 2.18, "DD-r²SCAN": 2.58, "HISS": 2.44, "r²SCAN": 1.89}, {"member": "(-1/-2)", "HSE06": 7.07, "DD-r²SCAN": 8.63, "HISS": 7.63, "r²SCAN": 6.4}], "agreement": {"margin": 0.03, "all methods": {"on_each_member's_sign": {"agree": 3, "disagree": 0}, "on_each_pair's_order": {"agree": 3, "disagree": 0}}, "DD-r²SCAN against HSE06": {"on_each_member's_sign": {"agree": 3, "disagree": 0}, "on_each_pair's_order": {"agree": 3, "disagree": 0}, "mean_difference": 0.793, "mean_absolute_difference_as_percent_of_the_mean_size": 22.2, "mean_absolute_difference_in_changes_between_members_as_percent_of_their_mean_size": 20.8}, "HISS against HSE06": {"on_each_member's_sign": {"agree": 3, "disagree": 0}, "on_each_pair's_order": {"agree": 3, "disagree": 0}, "mean_difference": 0.343, "mean_absolute_difference_as_percent_of_the_mean_size": 9.6, "mean_absolute_difference_in_changes_between_members_as_percent_of_their_mean_size": 6.3}, "r²SCAN against HSE06": {"on_each_member's_sign": {"agree": 3, "disagree": 0}, "on_each_pair's_order": {"agree": 3, "disagree": 0}, "mean_difference": -0.39, "mean_absolute_difference_as_percent_of_the_mean_size": 10.9, "mean_absolute_difference_in_changes_between_members_as_percent_of_their_mean_size": 8.2}}}, {"quantity": "the mean of the two charges' relaxation energies, in eV", "methods_and_checks": ["DFT, in supercells of 120 to 224 sites, with the screened hybrid HSE06, r²SCAN with 1/ε∞ of exact exchange (DD-r²SCAN), the middle-range hybrid HISS and plain r²SCAN. Each has its own band edges and its own curves, along the line between the two charges' minima. A small v is a vacancy. These missed their lab check: 20 in HSE06, mostly in GaN, were too large by 0.17 eV on average (53% of their mean), as an offset and not a factor, though changes within a host were good to 28%."], "members": [{"member": "(+1/0)", "note": "Its own record has further notes.", "HSE06": 1.17, "DD-r²SCAN": 1.31, "HISS": 1.29, "r²SCAN": 1.04}, {"member": "(0/-1)", "note": "Its own record has further notes.", "HSE06": 1.3, "DD-r²SCAN": 1.38, "HISS": 1.46, "r²SCAN": 1.15}, {"member": "(-1/-2)", "note": "r²SCAN's rests on an extended curve.", "HSE06": 1.49, "DD-r²SCAN": 1.54, "HISS": 1.56, "r²SCAN": 1.44}], "agreement": {"margin": 0.03, "all methods": {"on_each_member's_sign": {"agree": 3, "disagree": 0}, "on_each_pair's_order": {"agree": 3, "disagree": 0}}, "DD-r²SCAN against HSE06": {"on_each_member's_sign": {"agree": 3, "disagree": 0}, "on_each_pair's_order": {"agree": 3, "disagree": 0}, "mean_difference": 0.09, "mean_absolute_difference_as_percent_of_the_mean_size": 6.8, "mean_absolute_difference_in_changes_between_members_as_percent_of_their_mean_size": 28.1}, "HISS against HSE06": {"on_each_member's_sign": {"agree": 3, "disagree": 0}, "on_each_pair's_order": {"agree": 3, "disagree": 0}, "mean_difference": 0.117, "mean_absolute_difference_as_percent_of_the_mean_size": 8.8, "mean_absolute_difference_in_changes_between_members_as_percent_of_their_mean_size": 28.1}, "r²SCAN against HSE06": {"on_each_member's_sign": {"agree": 3, "disagree": 0}, "on_each_pair's_order": {"agree": 3, "disagree": 0}, "mean_difference": -0.11, "mean_absolute_difference_as_percent_of_the_mean_size": 8.3, "mean_absolute_difference_in_changes_between_members_as_percent_of_their_mean_size": 31.3}}}, {"quantity": "the classical barrier to capturing a hole, in eV, where the level is in the gap and the curves give one under 2.5", "methods_and_checks": ["DFT, in supercells of 120 to 224 sites, with the screened hybrid HSE06, r²SCAN with 1/ε∞ of exact exchange (DD-r²SCAN), the middle-range hybrid HISS and plain r²SCAN. Each has its own band edges and its own curves, along the line between the two charges' minima. A small v is a vacancy. These missed their lab check: half of 16 in HSE06 were 0.12 to 2.3 eV where the measured activation energy is under 0.09, so a high one doesn't show that the real capture is slow."], "members": [{"member": "(+1/0)", "note": "Its own record has further notes.", "HSE06": 0.03, "DD-r²SCAN": 0.09, "HISS": 0.04, "r²SCAN": 0.02}, {"member": "(0/-1)", "note": "Its own record has further notes. HSE06's, DD-r²SCAN's, HISS's and r²SCAN's rest on an extended curve."}, {"member": "(-1/-2)", "note": "HSE06's is over 2.5."}]}]}